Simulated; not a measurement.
{"formula": "Ca2TiPt4Si3", "space_group": "P-4m2", "property": "Bader charges", "method": {"name": "r²SCAN, with Bader's analysis of the density", "program": "our DFT code", "known_error": "In our tests on over 100 crystals, our DFT code's and VASP's mean charges of an element differed by 0.01 e in the median, and by about 0.3 e at most, in perchlorates, where our DFT code's match a calculation with all the electrons."}, "notes": ["Sites are numbered by element in the order of the structure's list, and are given only where an element's atoms differ by 0.05 e or more.", "A Bader charge is not an oxidation state: in a salt it's usually smaller, and in an alloy it also counts how the atoms share the space.", "Our own script averages the atoms' charges, and gives any maximum of the density on a bond between two like atoms of a non-metal or metalloid to those atoms.", "Electrons between the atoms, as in an electride, count as an atom's unless the density has a maximum there.", "The values leave out spin–orbit coupling."], "structure": {"cell": {"a": 4.086, "c": 10.598}, "sites": [["Ca", "2g", 0, 0.5, 0.2575], ["Ti", "1a", 0, 0, 0], ["Pt", "1c", 0.5, 0.5, 0.5], ["Pt", "1d", 0, 0, 0.5], ["Pt", "2g", 0, 0.5, 0.8579], ["Si", "1b", 0.5, 0.5, 0], ["Si", "2g", 0, 0.5, 0.6327]], "relaxed_in": "r²SCAN", "starting_structure": "a calculated one from the Alexandria database"}, "values": {"mean_charges_e": {"Ca": 1.42, "Ti": 1.45, "Pt": -1.55, "Si": 0.64}, "charges_of_unlike_sites_e": {"Pt1": -1.16, "Pt2": -1.17, "Pt3": -1.94, "Si1": 0.27, "Si2": 0.82}, "mean_basin_volumes_Å3": {"Ca": 12.8, "Ti": 10.6, "Pt": 24.8, "Si": 13.8}}, "ground_state": {"method": "r²SCAN", "program": "our DFT code", "energy_above_hull_meV_per_atom": 48, "magnetic_order": "none"}, "run_times": {"this_property": ["Our DFT code, r²SCAN single point with Bader charges (10 atoms, 486 k-points): 29 s on 4 vCPUs (AMD EPYC)."]}}